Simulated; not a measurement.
{"film": "Mo", "face": "Mo(110)", "precursor": "MoOCl3", "co_reactants": ["AlH3(N(CH3)3)"], "about": "A calculated cycle of thermal atomic layer deposition (ALD), in growth on one face of the film itself, so it says nothing of nucleation on another material. Its values are calculated, and use a measurement only where they say so. The precursor and the process may never have been tried, and volatility wasn't calculated. * marks an adsorbed species, (g) a gas and (s) a solid. Formulas show which atoms are joined, and no multiple bonds.", "caveat": "In rev-vdW-DF2's tests of this slab with Cl, CO and an adatom, a finer k-mesh than the energies' moved an energy of adsorption by up to 0.03 eV (1.5%), a wider cell (where the site was the same) by 0.02 eV (0.8%), and more held layers by 0.02 eV (0.9%), where the percentages are of those energies' mean size.", "series": ["Thermal ALD on Mo(110) with AlH3(N(CH3)3), in which the metal's precursor changes", "Thermal ALD on Mo(110) from MoOCl3, in which the co-reactant changes", "Thermal ALD from MoOCl3 and AlH3(N(CH3)3), in which the film or its face changes"], "conditions": "Single MoOCl3 units are in equilibrium with larger molecules, which are taken to land as such units with no barrier.", "method": {"slab": "The slab was cut from the crystal at rev-vdW-DF2's lattice (a = 3.149 Å), and is 6.7 Å thick, with its lowest 50% of atoms held.", "dft": "Plane-wave PAW DFT in our DFT code. Each adsorbed fragment and each step was calculated alone on a slab about 11 to 14 Å wide. Learned potentials proposed poses and paths, and rev-vdW-DF2 gave the structures and the adsorbates' harmonic vibrations. r²SCAN+rVV10, optB88-vdW and RPBE are single points on those. optB88-vdW is close kin to rev-vdW-DF2, so their agreement shows little. RPBE has no dispersion, and can leave a molecule unbound on those structures, which acts as a false barrier to its landing, so its kinetics means little for bulky precursors.", "network": "The steps were listed by rule: the loss of each ligand, the scissions of small fragments, chosen transfers of H and of ligands, and the ways to volatile products. A step outside that list may be faster. A metal complex or silane that any of our cycles doses is taken only in the pose in which it lands, even where a step makes it on the face. Some have a form that is lower by 0.2 to about 2 eV, so such a step can be far too slow. A larger ligand breaks down only by the one or two routes that a rough search with the learned potential PET-MAD found easiest, and takes H in one order. That choice matters: for one Ru precursor, adding other cycles' carbon fragments cut the growth 7 to 600 times, and the precursor's own deposition thousands of times. The co-reactant by itself runs on all this cycle's steps, which depend on the precursor's ligands, so its own deposit, and whether growth counts as self-limited, can differ greatly between cycles on one face.", "rates": "Harmonic transition-state theory, on the adsorbates' own modes less a saddle's lowest, with those under 50 cm⁻¹ raised to that, and ideal gases with their full entropy. There's no tunnelling, and equivalent paths count once. Diffusion and a molecule's landing in its adsorbed state are assumed to have no barrier. An atom joins or leaves a solid, with no barrier, as a bare adatom. On a flat face a lone one usually lies well above the solid, so the last ligand may leave more easily at a real step or island. A metal atom can also do so with one of the face's O, as at a kink, and in a further run with one halogen. Either can give etching, which may or may not be real. Where DFT's layers of a compound film's own elements, or of Al or Zn, gather into islands, atoms also pass straight between those and the solids, which can speed etching as well as growth, though a step's values are a lone adatom's. Other atoms first have to leave theirs.", "simulation": "Our own mean-field rate equations, with 15 sites a nm² and nothing fitted to measurements, ran from the clean face for up to 100 cycles. Residues can go on building up for thousands, so even a growth that isn't marked as still changing may later fall, or stop. By-products never return, one with a metal, Si or B but no C or H leaves no faster than its vapour pressure in that functional allows (where it isn't also a reactant, and the calculated solids and 100 Pa of O2 can make it up; RPBE's is often many powers of ten above the others', and can give false etching), and the face keeps its structure. In a cycle, residues stay on top and block the face, and a solid that their chemical potentials favour is only noted. The precursor was also run by itself, on the steps that all its cycles on this face share, and once more with its metal's carbides, nitrides, oxides and phosphides free to grow and one atomic layer of the film within reach. Any carbon of its own can also become graphite, with no barrier, in a third such run, and in no other. In those three its own O, and its N except on a nitride, are crowded as its other fragments are. No other solid has a surface of its own, so the model can miss the growth of an oxide that ends a real window. The cycles ended sooner only where they repeated exactly, or were very slow to integrate. Any others are marked as still changing if their deposit varied by over 5% plus 0.005 atoms a nm² in the last 30, unless they swing. A swing's mean can depend on the time steps. Bare foreign adatoms that are under 1e-20 a site name no solid, unless the face also holds islands of them, or bare carbon chains.", "crowding": "A fragment's binding weakens as in DFT's layers of it, or of one with the same two or more atoms other than H, and steeply beyond the densest, which a small cell can make too sharp for a large ligand. Any other, and NH3, is raised by the layer's spreading pressure times its van der Waals footprint, and if it's volatile by at most its binding. Any attraction in DFT's layers is left out, unless single atoms gather into islands. A gas with a calculated vapour pressure counts as volatile above 1e-4 Pa, a sharp switch that can itself start or stop the growth. Only this cycle's own layers lend their curves, so another cycle on this face may crowd the same fragment differently. A molecule that may lie on top of the layer takes almost no room, so one that evaporates slowly can pile up past a layer. A metal complex's saddle is raised as its reactants are, and any other by the mean of its two sides. There are no hydrogen bonds between unlike species, so NH3 and H2O are hindered too much. In 5678 of our rev-vdW-DF2 calculations of a fragment or a saddle in a layer of another, made after this rule was chosen, the mean rise was 0.52 eV, and 0.80 eV by this rule, whose mean error was 0.50 eV (77% of the rises' mean size). 40% of those layers were of O, CO, Cl or F, and 75% on pure metals. A full layer can jam, since a step's products need their whole size in it, which can give a false lack of growth. Growth can be very sensitive to those sizes: making one residue 7% smaller cut one cycle's a hundredfold, and giving fragments that differ only in H their own sizes, in place of one, moved some onsets by over 200 K, in several functionals alike. The model also assumes that H crowds only H, that bare metal atoms crowd only each other, that a co-reactant's own O, N, halogen, Si, B, Al or Zn species crowd only each other (but for O beside a halide or oxide precursor), and that all the rest crowd each other. In DFT's layers those groups do crowd each other. The assumption stands in for a real layer's defects and for reactions on top of it, so the groups' amounts can add up to more than a real face holds. One further run has a single group. Where a layer was calculated in two cells, and its lone fragment binds more strongly in the wider one than in the narrower, that gain is left out, as is any smaller repulsion. Once off its Al, the alane's amine is crowded with the precursor's residues, on its own layer's curve, but is raised by at most its binding."}, "checks_against_measurements": ["This model missed our pass mark against published processes (70% of each outcome right, and temperatures within 50 K, better than guessing their median and 75% in order). So did an earlier version, whose cases guided its changes. It ran at its own doses, on flat faces, and is fitted to no case, but wasn't built blind to any. Growth counted, self-limited or not, at any temperature that the paper tried, unless one foreign solid stayed favoured. The figures are rev-vdW-DF2's. Its new cases are too few for a pass. Of 6 processes that grew the metal, it grew it in 3, but all of those are just old cases with one more dose. In 6 that grew an oxide or a nitride, it grew no metal, but nothing else either. For 7 precursors, its temperatures of decomposition were a mean 219 K from the published ones (42% of the absolute temperature; +162 K with its sign), or 120 K (23%; +40 K) if their carbon can become graphite, against 85 K for guessing their median. Many of the published ones are only upper bounds, and one is disputed. On the old cases, which are no test of the changes, it grew the metal in 19 of the 24 that did (RPBE in 4, and rev-vdW-DF2 in 2 if every adsorbate crowds every other), and wrongly in 3 of the 11 that didn't. It was off by 78 K (16%; +58 K) in 18 lowest reported temperatures of growth, against 47 K for guessing, and by 267 K (50%; +255 K) in 8 of decomposition, or 126 K (24%; +37 K) with graphite, against 86 K. Temperatures outside 50 to 650 °C count as those ends, and without graphite 9 of the 15 precursors didn't decompose below 650 °C. Most of the processes that grew the metal burn the ligands of Ru, Rh or Ir, and none confirms the model's growth from a chloride, or of a silicide or an aluminide.", "Against the tabulated enthalpies of 26 whole reactions of 12 precursors (halides, carbonyls and RuO₄), for each molecule of precursor, the mean absolute error was 1.57 eV (47% of the mean size) in rev-vdW-DF2, 1.59 (47%) in r²SCAN+rVV10, 1.94 (57%) in optB88-vdW and 1.76 (52%) in RPBE. Every one was too far uphill in every method, so the methods' spread doesn't show this error. VASP repeated three of them in all but RPBE, and was a further 0.05 to 0.36 eV uphill (2% to 13% of the error). In rev-vdW-DF2, 93 differences between them of over 0.3 eV (5.1 on average) were 15% off, and 95% had the right sign. So rev-vdW-DF2 missed our pass mark (0.5 eV and 15%). For 3 that burn two precursors' ligands, the mean absolute error was 5.53 eV (8.9% of the mean size) in rev-vdW-DF2, 4.46 (7.1%) in r²SCAN+rVV10, 5.67 (9.1%) in optB88-vdW and 4.88 (7.8%) in RPBE. So rev-vdW-DF2 missed our pass mark (the same).", "Against 15 barriers of small molecules on Ru, Rh, Ir and NiAl, derived from measurements (three are those of functionals that match molecular beams, one of them RPBE), the mean absolute error was 0.41 eV (46% of the mean size) in rev-vdW-DF2, 0.50 (55%) in r²SCAN+rVV10, 0.35 (39%) in optB88-vdW and 0.16 (18%) in RPBE. On average rev-vdW-DF2 put the 7 from the gas 0.56 eV (77%) too low, the 5 splittings on the surface 0.29 eV (31%) too low and the 3 recombinations 0.28 eV (22%) too high. In rev-vdW-DF2, 29 differences between them of over 0.2 eV (0.87 on average) were 58% off, and 86% had the right sign. So rev-vdW-DF2 missed our pass mark (0.2 eV and 25%, with differences under 50% off and 85% right in sign). RPBE met it. Trends between faces are barely tested. No measured case had a halogen, a precursor or a large ligand, or was on Mo or a silicide.", "Against 9 binding energies of H, O and small molecules on Ru, Rh and Ir, derived from measurements, the mean absolute error was 0.33 eV (29% of the mean size) in rev-vdW-DF2, 0.49 (43%) in r²SCAN+rVV10, 0.33 (29%) in optB88-vdW and 0.29 (25%) in RPBE. In rev-vdW-DF2, all of them were too strong. RPBE's error is mostly that of NH₃ and two alkanes, which it binds too weakly or not at all. So rev-vdW-DF2 missed our pass mark (0.2 eV and 25%, with differences under 50% off and 85% right in sign). Trends between faces are barely tested. No measured case had a halogen, a precursor or a large ligand, or was on Mo or a compound."], "this_network": {"fragments": 105, "steps": {"with a saddle": 170, "with no saddle on their lowest proposed path": 10, "with an estimated top": 11, "dropped, since a fragment of theirs falls apart by itself": 2, "left out for want of a value": 4}, "layers": 20, "left_out": ["AlH2(N(CH3)3)* → AlH2* + N(CH3)3*", "AlH3Cl* + MoOCl2* → MoHOCl2* + AlH2Cl*", "MoCl* + H* → Mo* + HCl*", "MoHOCl2* + H* → MoOCl2* + H2*"]}, "how_steps_are_given": "Each functional's list is the reaction energy and the barrier (electronic, in eV), and log10 of the rate constant per second at 200, 300 and 400 °C. All are for the bare face, and count from reactants that lie apart, so crowding changes them. A rate is the constant times each reactant's coverage, and a landing's is for one site at its dose's pressure. The bonds and the prefactor are rev-vdW-DF2's, and the prefactor goes with the electronic barrier at 300 °C. The lists of fastest steps rank only scissions, chosen transfers and desorption, and not additions or most other reverse steps, which may be faster.", "cycle": {"simulation": "rev-vdW-DF2's at 50 °C", "outcome": "growth, with solid Al2O3 favoured; the co-reactant by itself, from the clean face, goes on depositing its own metal", "its last cycle's balance for each Mo atom, to two figures, without traces but with side reactions, which an endless supply of gas can make huge": "1.3 AlH3(N(CH3)3)(g) + 0.3 [MoOCl3]2(g) + 1.5 MoOCl3(g) → Mo(s) + MoO2Cl2(g) + 1.3 AlCl3(g) + 1.3 N(CH3)3(g) + 2 H2(g)", "doubt": "For its gases to leave at 50 °C, the model's crowding has to weaken their binding: AlCl3's by at least 1.3 eV and MoO2Cl2's by at least 3.7 eV. On a real face they may stay, or react in another way.", "route": "One closed route along that cycle's net flows, for one unit of Mo. Others run beside it, so its net reaction needn't be the balance.", "net": {"reaction": "4/3 AlH3(N(CH3)3)(g) + 2 MoOCl3(g) → Mo(s) + MoO2Cl2(g) + 4/3 AlCl3(g) + 4/3 N(CH3)3(g) + 2 H2(g)", "electronic energy, and free energy at 200, 300 and 400 °C with each gas at 1 bar, in eV": {"rev-vdW-DF2": [-3.64, -4.77, -4.99, -5.2], "r²SCAN+rVV10": [-3.5, -4.63, -4.85, -5.06], "optB88-vdW": [-3.41, -4.54, -4.76, -4.97], "RPBE": [-3.58, -4.71, -4.93, -5.14]}, "agreement": "The functionals agree on the sign at 300 °C, where they differ by up to 0.23 eV, or 5% of its mean size.", "by_other_methods": {"about": "Enthalpy at 298 K, partly from measurement. The gases and the solid's free atoms are in each method, in Gaussians, with rev-vdW-DF2's vibrations. The atoms condense by their elements' measured enthalpies of sublimation (CRC Handbook, 2000), and a compound forms from its elements in rev-vdW-DF2. It has no spin–orbit coupling, whose lowering of a heavy atom would put deposition further downhill. No rate or simulation uses it. Against the tabulated enthalpies of 12 reductions of gaseous halides and oxides by H₂, the mean absolute error was 0.46 eV (20% of the mean size) in ωB97M-V, 0.55 (23%) in ωB97M(2) and 0.35 (15%) in CCSD(T). So ωB97M-V missed our pass mark (0.5 eV and 15%). On the 26 reactions by which the slabs' methods were checked, the mean absolute error was 0.72 eV (21% of the mean size) in ωB97M-V, 0.85 (25%) in ωB97M(2) and 0.32 (9.4%) in CCSD(T). On the 3 that burn ligands, the mean absolute error was 1.68 eV (2.7% of the mean size) in ωB97M-V, 1.68 (2.7%) in ωB97M(2) and 0.32 (2.1%) in CCSD(T) (on the 1 that gave a value). No scored case had Rh or Ir.", "enthalpy_at_25_°C_eV": {"CCSD(T)": -4.76, "ωB97M-V": -4.61, "ωB97M(2)": -4.32}}}, "doses": [{"dose": "MoOCl3", "sum": "2 MoOCl3(g) + 4/3 Al* → Mo(s) + MoO2Cl2(g) + 4/3 AlCl3(g)", "steps": [{"step": "MoOCl3(g) → MoOCl3*", "times": "2", "rev-vdW-DF2": [-5.36, 0.0, 3.7, 3.7, 3.7], "r²SCAN+rVV10": [-5.81, 0.0, 3.7, 3.7, 3.7], "optB88-vdW": [-5.28, 0.0, 3.7, 3.7, 3.7], "RPBE": [-3.18, 0.0, 3.7, 3.7, 3.7]}, {"step": "MoOCl3* + Al* → MoOCl2* + AlCl*", "times": "4/3", "note": "In DFT further bonds parted beyond its top.", "rev-vdW-DF2": [-0.01, 0.48, 7.9, 8.8, 9.4], "r²SCAN+rVV10": [0.06, 0.64, 6.2, 7.4, 8.3], "optB88-vdW": [-0.09, 0.47, 8.0, 8.9, 9.5], "RPBE": [-0.63, 0.48, 7.9, 8.8, 9.4], "bonds_at_the_saddle": "Mo–Cl 2.56 Å, Cl–Al 3.08 Å", "log10_prefactor": 13.0}, {"step": "MoOCl2* → MoOCl* + Cl*", "times": "1/3", "rev-vdW-DF2": [-0.69, 0.12, 11.1, 11.4, 11.5], "r²SCAN+rVV10": [-0.73, 0.07, 11.7, 11.8, 11.9], "optB88-vdW": [-0.66, 0.14, 11.0, 11.3, 11.4], "RPBE": [-0.65, 0.0, 12.5, 12.5, 12.5], "bonds_at_the_saddle": "Mo–Cl 2.69 Å", "log10_prefactor": 12.5}, {"step": "MoOCl* → MoCl* + O*", "times": "1/3", "rev-vdW-DF2": [-0.01, 0.5, 7.4, 8.3, 9.0], "r²SCAN+rVV10": [-0.01, 0.54, 7.1, 8.1, 8.7], "optB88-vdW": [-0.03, 0.48, 7.7, 8.6, 9.2], "RPBE": [-0.09, 0.47, 7.7, 8.6, 9.2], "bonds_at_the_saddle": "Mo–O 2.83 Å", "log10_prefactor": 12.8}, {"step": "MoOCl2* + O* → MoO2Cl2*", "note": "In DFT further bonds parted beyond its top.", "rev-vdW-DF2": [0.33, 0.62, 5.9, 7.1, 7.9], "r²SCAN+rVV10": [0.31, 0.66, 5.4, 6.7, 7.5], "optB88-vdW": [0.39, 0.61, 6.0, 7.1, 7.9], "RPBE": [0.53, 0.61, 6.0, 7.1, 7.9], "bonds_at_the_saddle": "Mo–O 2.79 Å", "log10_prefactor": 12.5}, {"step": "MoO2Cl2* → MoO2Cl2(g)", "rev-vdW-DF2": [4.99, 4.99, -34.5, -25.3, -18.9], "r²SCAN+rVV10": [5.57, 5.57, -40.6, -30.4, -23.3], "optB88-vdW": [4.94, 4.94, -33.9, -24.9, -18.6], "RPBE": [2.88, 2.88, -12.0, -6.7, -3.1], "log10_prefactor": 18.6}, {"step": "MoCl* → Mo* + Cl*", "rev-vdW-DF2": [-0.3, 0.09, 11.7, 11.9, 12.0], "r²SCAN+rVV10": [-0.32, 0.08, 11.8, 12.0, 12.1], "optB88-vdW": [-0.28, 0.09, 11.7, 11.9, 12.0], "RPBE": [-0.19, 0.14, 11.2, 11.5, 11.6], "bonds_at_the_saddle": "Mo–Cl 2.72 Å", "log10_prefactor": 12.7}, {"step": "Mo* → Mo(s)", "reaction_energy_eV": {"rev-vdW-DF2": -1.12, "r²SCAN+rVV10": -1.18, "optB88-vdW": -1.03, "RPBE": -0.99}}, {"step": "MoOCl3* + Cl* → MoOCl4*", "times": "2/3", "rev-vdW-DF2": [1.06, 1.06, 1.4, 3.3, 4.7], "r²SCAN+rVV10": [1.11, 1.11, 0.9, 3.0, 4.4], "optB88-vdW": [1.06, 1.06, 1.3, 3.3, 4.7], "RPBE": [0.89, 0.89, 3.2, 4.9, 6.0], "bonds_at_the_saddle": "Mo–Cl 2.58 Å", "log10_prefactor": 12.7}, {"step": "MoOCl4* → MoCl4* + O*", "times": "2/3", "note": "In DFT further bonds parted beyond its top.", "rev-vdW-DF2": [-1.16, 0.16, 10.8, 11.0, 11.2], "r²SCAN+rVV10": [-1.18, 0.18, 10.5, 10.8, 11.0], "optB88-vdW": [-1.22, 0.12, 11.1, 11.4, 11.5], "RPBE": [-1.12, 0.12, 11.1, 11.3, 11.5], "bonds_at_the_saddle": "Mo–O 2.56 Å", "log10_prefactor": 12.4}, {"step": "MoCl4* → MoCl2* + 2 Cl*, with no saddle by assumption", "times": "2/3", "note": "Many starts of MoCl4* fell apart as they relaxed on the learned potential PET-MAD, so the simulation lets it split and rejoin with no saddle, beside any path that has one. DFT didn't test that.", "reaction_energy_eV": {"rev-vdW-DF2": -0.99, "r²SCAN+rVV10": -0.95, "optB88-vdW": -0.99, "RPBE": -1.17}}, {"step": "MoCl2* → MoCl* + Cl*", "times": "2/3", "rev-vdW-DF2": [0.04, 0.38, 8.8, 9.5, 10.0], "r²SCAN+rVV10": [-0.01, 0.35, 9.1, 9.8, 10.2], "optB88-vdW": [0.06, 0.4, 8.6, 9.3, 9.9], "RPBE": [0.11, 0.49, 7.7, 8.6, 9.2], "bonds_at_the_saddle": "Mo–Cl 2.88 Å", "log10_prefactor": 12.8}, {"step": "AlCl* + 2 Cl* → AlCl3*, with no saddle by assumption", "times": "4/3", "note": "Many starts of AlCl3* fell apart as they relaxed on the learned potential PET-MAD, so the simulation lets it split and rejoin with no saddle, beside any path that has one. DFT didn't test that.", "reaction_energy_eV": {"rev-vdW-DF2": 1.15, "r²SCAN+rVV10": 1.17, "optB88-vdW": 1.08, "RPBE": 1.12}}, {"step": "AlCl3* → AlCl3(g)", "times": "4/3", "rev-vdW-DF2": [2.45, 2.45, -9.1, -4.7, -1.7], "r²SCAN+rVV10": [2.73, 2.73, -12.1, -7.2, -3.8], "optB88-vdW": [2.43, 2.43, -8.9, -4.6, -1.6], "RPBE": [1.31, 1.31, 3.1, 5.3, 6.9], "log10_prefactor": 16.8}]}, {"dose": "AlH3(N(CH3)3)", "sum": "4/3 AlH3(N(CH3)3)(g) → 4/3 Al* + 4/3 N(CH3)3(g) + 2 H2(g)", "steps": [{"step": "AlH3(N(CH3)3)(g) → AlH3(N(CH3)3)*", "times": "4/3", "rev-vdW-DF2": [-3.54, 0.0, 4.9, 4.9, 4.9], "r²SCAN+rVV10": [-3.95, 0.0, 4.9, 4.9, 4.9], "optB88-vdW": [-3.43, 0.0, 4.9, 4.9, 4.9], "RPBE": [-2.6, 0.0, 4.9, 4.9, 4.9]}, {"step": "AlH3(N(CH3)3)* → AlH2(N(CH3)3)* + H*, with no saddle by assumption", "times": "4/3", "note": "Many starts of AlH3(N(CH3)3)* fell apart as they relaxed on the learned potential PET-MAD, so the simulation lets it split and rejoin with no saddle, beside any path that has one. DFT didn't test that.", "reaction_energy_eV": {"rev-vdW-DF2": -0.13, "r²SCAN+rVV10": -0.16, "optB88-vdW": -0.1, "RPBE": -0.16}}, {"step": "AlH2(N(CH3)3)* → AlH(N(CH3)3)* + H*", "times": "4/3", "note": "Its lowest proposed path had no saddle. Any further barrier is the height of a pose on that path over the lowest one. In DFT further bonds parted beyond its top.", "rev-vdW-DF2": [-0.19, 0.02, 12.8, 12.8, 12.7], "r²SCAN+rVV10": [-0.22, 0.0, 13.0, 13.0, 13.0], "optB88-vdW": [-0.16, 0.06, 12.3, 12.4, 12.4], "RPBE": [-0.2, 0.06, 12.3, 12.4, 12.4], "log10_prefactor": 12.9}, {"step": "AlH(N(CH3)3)* → Al(N(CH3)3)* + H*", "times": "4/3", "rev-vdW-DF2": [-0.2, 0.04, 12.9, 12.9, 12.9], "r²SCAN+rVV10": [-0.23, 0.03, 13.0, 13.0, 13.0], "optB88-vdW": [-0.18, 0.05, 12.7, 12.8, 12.8], "RPBE": [-0.21, 0.05, 12.7, 12.8, 12.8], "bonds_at_the_saddle": "Al–H 1.93 Å", "log10_prefactor": 13.3}, {"step": "Al(N(CH3)3)* → Al* + N(CH3)3*", "times": "4/3", "rev-vdW-DF2": [0.26, 0.94, 3.7, 5.3, 6.5], "r²SCAN+rVV10": [0.34, 1.09, 2.0, 4.0, 5.3], "optB88-vdW": [0.24, 0.91, 4.0, 5.6, 6.7], "RPBE": [0.74, 1.05, 2.5, 4.4, 5.7], "bonds_at_the_saddle": "Al–N 3.19 Å", "log10_prefactor": 13.6}, {"step": "N(CH3)3* → N(CH3)3(g)", "times": "4/3", "rev-vdW-DF2": [1.18, 1.18, 4.9, 6.9, 8.2], "r²SCAN+rVV10": [1.34, 1.34, 3.1, 5.4, 7.0], "optB88-vdW": [1.24, 1.24, 4.2, 6.3, 7.8], "RPBE": [0.13, 0.13, 13.0, 13.1, 13.1], "log10_prefactor": 17.2}, {"step": "2 H* → H2*, with no saddle by assumption", "times": "2", "note": "Many starts of H2* fell apart as they relaxed on the learned potential PET-MAD, so the simulation lets it split and rejoin with no saddle, beside any path that has one. DFT didn't test that.", "reaction_energy_eV": {"rev-vdW-DF2": 1.01, "r²SCAN+rVV10": 1.13, "optB88-vdW": 0.99, "RPBE": 0.95}}, {"step": "H2* → H2(g)", "times": "2", "rev-vdW-DF2": [0.4, 0.4, 10.5, 11.1, 11.6], "r²SCAN+rVV10": [0.49, 0.49, 9.5, 10.3, 10.9], "optB88-vdW": [0.35, 0.35, 11.0, 11.6, 11.9], "RPBE": [0.21, 0.21, 12.6, 12.8, 13.0], "log10_prefactor": 14.7}]}]}, "competing_reactions": {"fastest_steps_of_each_reactant_and_ligand": {"MoOCl3*": [{"step": "MoOCl3* → MoOCl2* + Cl*, with no saddle by assumption", "note": "Many starts of MoOCl3* fell apart as they relaxed on the learned potential PET-MAD, so the simulation lets it split and rejoin with no saddle, beside any path that has one. DFT didn't test that.", "reaction_energy_eV": {"rev-vdW-DF2": -0.36, "r²SCAN+rVV10": -0.29, "optB88-vdW": -0.4, "RPBE": -0.56}}, {"step": "MoOCl3* → MoOCl2* + Cl*", "rev-vdW-DF2": [-0.36, 0.2, 10.3, 10.6, 10.9], "r²SCAN+rVV10": [-0.29, 0.24, 9.9, 10.3, 10.6], "optB88-vdW": [-0.4, 0.18, 10.5, 10.9, 11.1], "RPBE": [-0.56, 0.17, 10.6, 10.9, 11.1], "bonds_at_the_saddle": "Mo–Cl 3.12 Å", "log10_prefactor": 12.4}, {"step": "MoOCl3* + Al* → MoOCl2* + AlCl*", "values": "as above"}, {"step": "MoOCl3* → MoOCl3(g)", "rev-vdW-DF2": [5.36, 5.36, -37.1, -27.3, -20.4], "r²SCAN+rVV10": [5.81, 5.81, -41.9, -31.3, -23.8], "optB88-vdW": [5.28, 5.28, -36.2, -26.6, -19.8], "RPBE": [3.18, 3.18, -13.8, -8.1, -4.1], "log10_prefactor": 19.8}], "AlH3(N(CH3)3)*": [{"step": "AlH3(N(CH3)3)* → AlH2(N(CH3)3)* + H*", "rev-vdW-DF2": [-0.13, 0.08, 12.5, 12.6, 12.7], "r²SCAN+rVV10": [-0.16, 0.07, 12.6, 12.7, 12.7], "optB88-vdW": [-0.1, 0.1, 12.3, 12.4, 12.5], "RPBE": [-0.16, 0.08, 12.4, 12.5, 12.6], "bonds_at_the_saddle": "Al–H 1.90 Å", "log10_prefactor": 13.3}, {"step": "AlH3(N(CH3)3)* → AlH3* + N(CH3)3*", "rev-vdW-DF2": [0.57, 1.39, -1.0, 1.4, 3.1], "r²SCAN+rVV10": [0.66, 1.5, -2.2, 0.4, 2.3], "optB88-vdW": [0.53, 1.38, -0.9, 1.5, 3.2], "RPBE": [0.84, 1.48, -2.0, 0.6, 2.4], "bonds_at_the_saddle": "Al–N 3.16 Å", "log10_prefactor": 13.6}, {"step": "AlH3(N(CH3)3)* → AlH3(N(CH3)3)(g)", "rev-vdW-DF2": [3.54, 3.54, -19.6, -13.2, -8.7], "r²SCAN+rVV10": [3.95, 3.95, -24.0, -16.8, -11.8], "optB88-vdW": [3.43, 3.43, -18.3, -12.1, -7.8], "RPBE": [2.6, 2.6, -9.5, -4.9, -1.6], "log10_prefactor": 18.0}], "N(CH3)3*": [{"step": "N(CH3)3* → CH3N(CH2)CH3* + H*", "rev-vdW-DF2": [-0.74, 0.59, 7.9, 8.7, 9.3], "r²SCAN+rVV10": [-0.84, 0.62, 7.6, 8.4, 9.1], "optB88-vdW": [-0.63, 0.68, 6.9, 7.9, 8.6], "RPBE": [-0.49, 0.75, 6.2, 7.3, 8.1], "bonds_at_the_saddle": "C–H 1.49 Å", "log10_prefactor": 13.9}, {"step": "N(CH3)3* → N(CH3)3(g)", "values": "as above"}, {"step": "N(CH3)3* + O* → CH3N(CH2)CH3* + OH*", "rev-vdW-DF2": [0.37, 1.37, -1.1, 1.2, 2.8], "r²SCAN+rVV10": [0.33, 1.4, -1.4, 1.0, 2.6], "optB88-vdW": [0.49, 1.46, -2.0, 0.4, 2.2], "RPBE": [0.61, 1.59, -3.4, -0.7, 1.2], "bonds_at_the_saddle": "C–H 1.50 Å, H–O 1.16 Å", "log10_prefactor": 13.3}]}, "the_precursor_alone": {"about": "One dose and purge of the precursor on the clean face at 400 °C, in rev-vdW-DF2's simulation.", "gases_given_off_less_taken_up_per_nm2": {"MoOCl3(g)": -42000, "MoCl4(g)": 21000, "MoO2Cl2(g)": 21000, "MoOCl4(g)": 1.0, "MoOCl2(g)": 0.3, "MoCl3(g)": 0.089}, "left_on_each_nm2": {"O*": 8.6, "Cl*": 4.0}, "doubt": "For its gases to leave at 400 °C, the model's crowding has to weaken their binding: MoCl4's by at least 3.1 eV, MoO2Cl2's by at least 2.4 eV, MoOCl4's by at least 3.6 eV and MoOCl2's by at least 2.4 eV. On a real face they may stay, or react in another way.", "one_of_its_routes": "MoOCl3(g) → 1/2 MoCl4(g) + 1/2 MoO2Cl2(g)", "steps": [{"step": "MoOCl3(g) → MoOCl3*", "values": "as above"}, {"step": "MoOCl3* → MoOCl2* + Cl*, with no saddle by assumption", "times": "1/2", "values": "as above"}, {"step": "MoOCl3* + Cl* → MoOCl4*", "times": "1/2", "values": "as above"}, {"step": "MoOCl4* → MoCl4* + O*", "times": "1/2", "values": "as above"}, {"step": "MoCl4* → MoCl4(g)", "times": "1/2", "rev-vdW-DF2": [5.74, 5.74, -42.1, -31.6, -24.3], "r²SCAN+rVV10": [5.91, 5.91, -43.9, -33.1, -25.5], "optB88-vdW": [5.64, 5.64, -41.0, -30.7, -23.5], "RPBE": [3.59, 3.59, -19.2, -12.7, -8.2], "log10_prefactor": 18.9}, {"step": "MoOCl2* + O* → MoO2Cl2*", "times": "1/2", "values": "as above"}, {"step": "MoO2Cl2* → MoO2Cl2(g)", "times": "1/2", "values": "as above"}]}, "by_thermodynamics": {"about": "Each reactant's most favourable overall reaction by itself or with the film, whatever its rate, among the calculated solids and this network's gases, by rev-vdW-DF2's free energy at 300 °C.", "MoOCl3": {"reaction": "Mo(s) + MoOCl3(g) → 3/2 MoCl2(s) + 1/2 MoO2(s)", "electronic energy, and free energy at 200, 300 and 400 °C with each gas at 1 bar, in eV": {"rev-vdW-DF2": [-2.56, -1.25, -0.99, -0.74], "r²SCAN+rVV10": [-2.8, -1.49, -1.23, -0.97], "optB88-vdW": [-2.76, -1.45, -1.2, -0.94], "RPBE": [-0.93, 0.38, 0.64, 0.9]}, "agreement": "The functionals disagree on the sign at 300 °C, where they differ by up to 1.87 eV, or 184% of its mean size."}, "AlH3(N(CH3)3)": {"reaction": "6 Mo(s) + AlH3(N(CH3)3)(g) → 3 Mo2C(s) + AlN(s) + 6 H2(g)", "electronic energy, and free energy at 200, 300 and 400 °C with each gas at 1 bar, in eV": {"rev-vdW-DF2": [-3.46, -7.13, -7.68, -8.24], "r²SCAN+rVV10": [-3.14, -6.81, -7.36, -7.92], "optB88-vdW": [-3.39, -7.07, -7.61, -8.17], "RPBE": [-2.32, -6.0, -6.54, -7.11]}, "agreement": "The functionals agree on the sign at 300 °C, where they differ by up to 1.14 eV, or 16% of its mean size."}}, "decomposition_in_the_gas": {"method": "Single points in Gaussian bases in our DFT code, on PBE0-D3(BJ) structures, for the single steps that a search with the learned potential OrbMol-v2 found likeliest. Saddles have transition-state theory's rates, and bonds that break without one a ceiling, from rejoining at every collision. Surfaces, chains and routes of several steps aren't counted, and can be far faster. Against 5 measured rates of silanes' and aluminium alkyls' eliminations at high pressure, the rates were off by a mean factor of 18.1 in ωB97M-V, 19.8 in PBE0-D3(BJ) and 86.0 in r²SCAN-D4. So ωB97M-V missed our pass mark (tenfold, with differences under 50% off and 85% right in sign). No transition metal's rate was checked, nor the slowing at low pressure. These rates aren't in the simulation.", "MoOCl3": {"fastest_at_400_°C": "MoOCl3 → MoOCl2 + Cl", "doubts": ["Some of these results are doubtful; see the notes after them."], "log10 of a ceiling on the calculated channels' forward rate per second at 200, 300 and 400 °C": {"ωB97M-V": [-18.6, -13.0, -9.1], "PBE0-D3(BJ)": [-19.8, -13.9, -9.9], "r²SCAN-D4": [-22.2, -15.8, -11.4], "ωB97M(2)": [-19.8, -13.9, -9.8], "CCSD(T)": [-18.5, -12.8, -9.0]}, "notes_on_the_results": {"doubts": ["The splitting of Mo2O2Cl6 isn't counted as decomposition. The total lacks their reactions with each other, and the oligomers' own channels."]}}, "AlH3(N(CH3)3)": {"fastest_at_400_°C": "AlH3(N(CH3)3) → AlH3 + N(CH3)3", "log10 of a ceiling on the calculated channels' forward rate per second at 200, 300 and 400 °C": {"ωB97M-V": [2.3, 4.2, 5.3], "PBE0-D3(BJ)": [2.3, 4.2, 5.3], "r²SCAN-D4": [2.0, 4.1, 5.2], "ωB97M(2)": [2.2, 4.2, 5.3], "CCSD(T)": [2.1, 4.1, 5.3]}}}}, "simulated_growth": {"about": "Simulated every 25 °C. Growth is the metal's atoms a nm² in the last cycle, and counts from 0.15. It's unlimited, as in chemical vapour deposition, if it's over 30 or if a dose of the precursor by itself still deposits over a quarter as much after 200 to 1,900 s of it, on the shared steps, which lack any traps or routes that this cycle's add. That deposit may then still be changing, by tenfold or more. What one reactant deposits otherwise is named at about that share, and etching is a net loss of the metal. Such rates assume an endless supply of gas. Self-limited growth needn't be saturated, since the cycle may clear the residues that stop a reactant by itself. A window is where growth is self-limited, the metal's share of the deposit is within 9 at.% of the film's, the precursor doesn't go on depositing with its residues, and no foreign solid is named. One is named only if it's favoured at the end of every dose (in unlimited growth, of the precursor's), among the elements and the incomplete set of compounds, nearly all binary, that were calculated. The face also has to hold over one atom a nm² of each of its foreign elements, even if only in whole ligands, so a solid may be favoured within a window too. Of several, the one that gains most for each of its atoms is named, though another may be more stable. Where the cycles swing, and no solid passes that test in all of them, one that passes it in over half of them is named. The precursor's part of a deposit is its metal, and that co-reactant's is all the rest. A rise from one length to the next is steep if each usual dose's length adds over 0.15 atoms a nm², and over a quarter of the usual growth. Growth doesn't count as self-limited where that part passes 45 atoms a nm² (80 for the precursor on a metal, with a co-reactant of Si or B, or with one of Al or Zn where the precursor alone deposits under 0.15) with or after a steep rise, even if it then levels off. Where the hundredfold dose gave under 45, but over 13.5 and over 22.5 times the usual growth, a dose 1,000 times as long was run too, which counts only if its own rise is steep. All those runs start from the clean face, which a longer dose can poison sooner, so a rise can be missed. The amounts are given up to 400 °C, and not for the further runs. All four functionals put every checked deposition from a halide, a carbonyl or RuO4 too far uphill, by about half of its enthalpy's mean size, so a lack of growth, or etching, may be false even where they agree.", "doubt": "AlCl3 or MoCl3 or MoCl4 or MoOCl2 leaves as fast as its vapour pressure in the model allows at 350 °C in r²SCAN+rVV10; 50 to 150 and 350 to 375 °C in optB88-vdW. That rate is an upper bound, and the pressure can be several powers of ten off, so any etching, onset or end of growth there is unsure. At 325 °C in r²SCAN+rVV10 the cycles don't settle, but swing, and their mean is given. Such swings need the model's uniform layer, and may not be real. Whether rev-vdW-DF2 has a window rests on which adsorbates are assumed to crowd each other.", "rev-vdW-DF2": {"outcomes": {"50 °C": "growth, with solid Al2O3 favoured; the co-reactant by itself, from the clean face, goes on depositing its own metal", "75 °C": "growth, off the film's composition, with solid Al2O3 favoured; the co-reactant by itself, from the clean face, goes on depositing its own metal", "100 °C": "the cycles deposit an excess of the co-reactant's metal, off the film's composition, with solid Al2O3 favoured; the co-reactant by itself, from the clean face, goes on depositing its own metal", "125 °C": "the cycles deposit an excess of the co-reactant's metal, off the film's composition, with solid AlN favoured; the co-reactant by itself, from the clean face, goes on depositing its own metal", "150 to 325 °C": "the cycles deposit an excess of the co-reactant's metal, off the film's composition, with solid MoC favoured; the co-reactant by itself, from the clean face, goes on depositing its own metal", "350 to 575 °C": "the cycles deposit an excess of the co-reactant's metal, off the film's composition, with solid C favoured; the co-reactant by itself, from the clean face, goes on depositing its own metal", "600 to 650 °C": "the cycles deposit an excess of the co-reactant's metal, off the film's composition; the co-reactant by itself, from the clean face, goes on depositing its own metal"}, "°C": [150, 200, 250, 300, 350, 400], "Mo in a cycle": [4.2, 26, 25, 24, 22, 22, 19], "Al in a cycle": [94, 6800, 90000, 600000, 3400000, 11000000, 11000000], "Mo from the precursor alone": [0, 0, 0.0059, 0.13, 0.14, 0.14, 0.18], "atoms from AlH3(N(CH3)3) alone, in one dose after a long exposure of the clean face": [260, 8800, 86000, 600000, 3700000, 11000000, 11000000], "still_changing_in_the_last_cycle": "300 to 325 °C"}, "r²SCAN+rVV10": {"outcomes": {"50 °C": "no growth of Mo, with solid Al2O3 favoured", "75 °C": "growth, with solid Al2O3 favoured; the co-reactant by itself, from the clean face, goes on depositing its own metal", "100 °C": "no growth of Mo, with solid Al2O3 favoured; the co-reactant by itself, from the clean face, goes on depositing its own metal", "125 °C": "growth, off the film's composition, with solid Al2O3 favoured; the co-reactant by itself, from the clean face, goes on depositing its own metal", "150 to 350 °C": "the cycles deposit an excess of the co-reactant's metal, off the film's composition, with solid Al2O3 favoured; the co-reactant by itself, from the clean face, goes on depositing its own metal", "375 °C": "the cycles deposit an excess of the co-reactant's metal, with solid Al2O3 favoured; the co-reactant by itself, from the clean face, goes on depositing its own metal", "400 to 425 °C": "the cycles deposit an excess of the co-reactant's metal, off the film's composition, with solid Al2O3 favoured; the co-reactant by itself, from the clean face, goes on depositing its own metal", "450 to 500 °C": "the cycles deposit an excess of the co-reactant's metal, off the film's composition, with solid C favoured; the co-reactant by itself, from the clean face, goes on depositing its own metal", "525 to 550 °C": "the cycles deposit an excess of the co-reactant's metal, off the film's composition, with solid MoC favoured; the co-reactant by itself, from the clean face, goes on depositing its own metal", "575 to 650 °C": "the cycles deposit an excess of the co-reactant's metal, off the film's composition; the co-reactant by itself, from the clean face, goes on depositing its own metal"}, "°C": [150, 200, 250, 300, 350, 400], "Mo in a cycle": [0, 15, 26, 0.59, 1.6, 0.94, 26], "Al in a cycle": [0.056, 91, 3000, 5900, 140000, 300000, 6900000], "Mo from the precursor alone": [0, 0, 0, 0, 0, 0, 0], "atoms from AlH3(N(CH3)3) alone, in one dose after a long exposure of the clean face": [2.7, 120, 2600, 23000, 150000, 910000, 6700000], "earlier_cycles_that_did_grow_where_the_last_doesn't,_if_ten_or_more": {"100 °C": 12}, "where_the_layer_swings_from_cycle_to_cycle_so_that_the_last_ones'_mean_is_given": "325 and 500 °C", "at_50_°C_where_the_cycles_give_no_growth": {"left_on_each_nm2": {"H*": 14, "Al*": 3.1, "Al(N(CH3)3)*": 2.3, "MoO2Cl2*": 1.9}, "most_limiting_step": "The face is still slowly filling with Cl, of which the doses remove less than they bring."}}, "optB88-vdW": {"outcomes": {"50 °C": "growth, with solid Al2O3 favoured; the co-reactant by itself, from the clean face, goes on depositing its own metal", "75 °C": "no growth of Mo, with solid Al2O3 favoured; the co-reactant by itself, from the clean face, goes on depositing its own metal", "100 °C": "the cycles deposit an excess of the co-reactant's metal, off the film's composition, with solid Al2O3 favoured; the co-reactant by itself, from the clean face, goes on depositing its own metal", "125 °C": "the cycles deposit an excess of the co-reactant's metal, off the film's composition, with solid Mo3Al8 favoured; the co-reactant by itself, from the clean face, goes on depositing its own metal", "150 to 250 °C": "the cycles deposit an excess of the co-reactant's metal, off the film's composition, with solid MoC favoured; the co-reactant by itself, from the clean face, goes on depositing its own metal", "275 to 325 °C": "the cycles deposit an excess of the co-reactant's metal, off the film's composition, with solid C favoured; the co-reactant by itself, from the clean face, goes on depositing its own metal", "350 to 375 °C": "the cycles deposit an excess of the co-reactant's metal, off the film's composition, with solid Al2O3 favoured; the co-reactant by itself, from the clean face, goes on depositing its own metal", "400 to 575 °C": "the cycles deposit an excess of the co-reactant's metal, off the film's composition, with solid C favoured; the co-reactant by itself, from the clean face, goes on depositing its own metal", "600 to 650 °C": "the cycles deposit an excess of the co-reactant's metal, off the film's composition; the co-reactant by itself, from the clean face, goes on depositing its own metal"}, "°C": [150, 200, 250, 300, 350, 400], "Mo in a cycle": [6.1, 25, 25, 24, 25, 4.2, 17], "Al in a cycle": [170, 13000, 160000, 1300000, 8500000, 11000000, 11000000], "Mo from the precursor alone": [0, 0.0054, 0.0056, 0.067, 0.069, 0.081, 0.076], "atoms from AlH3(N(CH3)3) alone, in one dose after a long exposure of the clean face": [600, 18000, 180000, 1100000, 8100000, 11000000, 11000000], "still_changing_in_the_last_cycle": "300 °C", "earlier_cycles_that_did_grow_where_the_last_doesn't,_if_ten_or_more": {"75 °C": 18}}, "RPBE": {"outcomes": {"50 °C": "growth, with solid Al2O3 favoured; the co-reactant by itself, from the clean face, goes on depositing its own metal", "75 to 100 °C": "growth; the co-reactant by itself, from the clean face, goes on depositing its own metal", "125 to 225 °C": "the cycles deposit an excess of the co-reactant's metal, off the film's composition; the co-reactant by itself, from the clean face, goes on depositing its own metal", "250 °C": "the cycles deposit an excess of the co-reactant's metal, off the film's composition, with solid Mo2C favoured; the co-reactant by itself, from the clean face, goes on depositing its own metal", "275 to 450 °C": "the cycles deposit an excess of the co-reactant's metal, off the film's composition; the co-reactant by itself, from the clean face, goes on depositing its own metal", "475 °C": "the cycles deposit an excess of the co-reactant's metal, off the film's composition, with solid Mo2C favoured; the co-reactant by itself, from the clean face, goes on depositing its own metal", "500 to 575 °C": "etching, with solid Mo2C favoured; the co-reactant by itself, from the clean face, goes on depositing its own metal", "600 to 650 °C": "etching; the co-reactant by itself, from the clean face, goes on depositing its own metal"}, "°C": [150, 200, 250, 300, 350, 400], "Mo in a cycle": [14, 27, 26, 24, 23, 21, 20], "Al in a cycle": [0, 550, 11000, 100000, 770000, 4000000, 11000000], "Mo from the precursor alone": [0, 0, 0, 0, 0, 0, -2.0], "atoms from AlH3(N(CH3)3) alone, in one dose after a long exposure of the clean face": [15, 590, 10000, 80000, 610000, 4000000, 11000000], "still_changing_in_the_last_cycle": "475 °C", "where_the_layer_swings_from_cycle_to_cycle_so_that_the_last_ones'_mean_is_given": "450 °C"}, "rev-vdW-DF2, if every adsorbate crowds every other": {"50 to 75 °C": "no growth of Mo", "100 to 125 °C": "no growth of Mo, with solid Mo3Al8 favoured", "150 to 200 °C": "self-limited growth, with solid Mo3Al8 favoured", "225 to 575 °C": "self-limited growth", "600 to 650 °C": "no growth of Mo, with solid MoO2 favoured"}, "rev-vdW-DF2, if a metal atom can join or leave the film with one halogen, as at a kink": {"50 °C": "growth, with solid Al2O3 favoured; the co-reactant by itself, from the clean face, goes on depositing its own metal", "75 °C": "growth, off the film's composition, with solid Al2O3 favoured; the co-reactant by itself, from the clean face, goes on depositing its own metal", "100 °C": "the cycles deposit an excess of the co-reactant's metal, off the film's composition, with solid Al2O3 favoured; the co-reactant by itself, from the clean face, goes on depositing its own metal", "125 °C": "the cycles deposit an excess of the co-reactant's metal, off the film's composition, with solid AlN favoured; the co-reactant by itself, from the clean face, goes on depositing its own metal", "150 to 300 °C": "the cycles deposit an excess of the co-reactant's metal, off the film's composition, with solid MoC favoured; the co-reactant by itself, from the clean face, goes on depositing its own metal", "325 to 575 °C": "the cycles deposit an excess of the co-reactant's metal, off the film's composition, with solid C favoured; the co-reactant by itself, from the clean face, goes on depositing its own metal", "600 to 650 °C": "the cycles deposit an excess of the co-reactant's metal, off the film's composition; the co-reactant by itself, from the clean face, goes on depositing its own metal"}}, "one_simulated_cycle": {"about": "Cycle 75 of rev-vdW-DF2's simulation at 50 °C, on each nm². Only the largest amounts are given.", "doses": [{"dose": "MoOCl3", "gases_given_off_less_taken_up": {"MoOCl3(g)": -5.0, "MoO2Cl2(g)": 3.5, "AlCl3(g)": 2.1, "N(CH3)3(g)": 1.9, "[MoOCl3]2(g)": -1.0, "MoCl4(g)": 0.13, "H2(g)": 0.1}, "left_after_its_purge": {"H*": 14, "Al*": 7.2, "O*": 6.3, "Cl*": 4.2, "AlCl3*": 2.3, "AlCl*": 0.87}}, {"dose": "AlH3(N(CH3)3)", "gases_given_off_less_taken_up": {"H2(g)": 6.7, "AlH3(N(CH3)3)(g)": -4.6, "N(CH3)3(g)": 2.7, "AlCl3(g)": 2.5}, "left_after_its_purge": {"H*": 14, "Al*": 9.2, "O*": 6.3, "Al(N(CH3)3)*": 2.3, "Cl*": 1.9, "AlCl*": 0.78}}]}, "simulated_window_up_to_400_°C": {"rev-vdW-DF2": "none", "r²SCAN+rVV10": "none", "optB88-vdW": "none", "RPBE": "none", "agreement": "No functional has one.", "rev-vdW-DF2, if every adsorbate crowds every other": "225 to 400 °C", "rev-vdW-DF2, if the steps whose tops weren't found have no barrier": "none", "rev-vdW-DF2, if a metal atom can join or leave the film with one halogen, as at a kink": "none"}}